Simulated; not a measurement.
{"material": "amorphous Hf₄₉Al₂₉Zr₂₂ oxynitride with 13% N", "family": "amorphous high-κ oxides", "design": {"base": "Hf", "second": "Zr", "second_percent": 22, "third": "Al", "third_percent": 29, "fourth": null, "fourth_percent": 0, "nitrogen": 13}, "nominal_atomic_percent": {"Al": 10.58, "Hf": 17.87, "N": 8.26, "O": 55.27, "Zr": 8.02}, "method": "One cell of this glass, which learned potentials quenched from the melt and DFT then relaxed. One cell's values scatter about the glass's. Springs kept the hot anions from pairing. So fast a quench leaves more disorder than a real glass has, and the composition may really crystallise or unmix. VASP then calculated the cells in r²SCAN+rVV10 at one k-point, without spin. A cell counts as relaxed if no force is over 0.15 eV/Å. A learned potential proposes how the ions follow a strain or a field, and directions in which it slides are pinned. That can leave one cell's modulus a fifth too high. The moduli are Voigt's averages, an upper bound. Neighbours are counted within 1.32 times the cation's usual distance to its three nearest anions, and their means are over the cations. The mean bond length averages each kind of bond's median. The formation energy is from the elements' crystals and molecules, whose runs had their own cutoff and k-meshes, with no correction. The electrons' responses are plain r²SCAN's. The spectrum is of independent electrons on a finer mesh, with the empty bands raised by HSE06's shift. Tauc's line is fitted where α is 30,000 to 200,000 per cm, and no gap is given where it ends well below the cells' lowest transitions. The index is at 633 nm, from ε∞ in a finite field, with that spectrum's dispersion.", "check_against_measurements": {"summary": "Against measurements on dense films and bulk glasses of oxides and oxynitrides, this method's mean error, and its root-mean-square error in a change, were: density 1% low and 5% (45 cases); Young's modulus 18% low and 21% (29 cases); index 1% high and 3% (34 cases); dielectric constant κ 3% low and 37% (76 cases); Tauc gap 13% low and 23% (31 cases, and 1 with no value). Over amorphous materials of all sorts, they were 1% high and 2% for 50 bond lengths, and 1% high and 13% for 53 coordination numbers. No formation energy or thermal conductivity was compared.", "properties": {"density": {"bar": "met", "least_change_taken_as_resolved": "12%"}, "Young's modulus": {"bar": "missed, with an error in a change of 21% (23% among films), against a bar of 11% and 64% for predicting no change", "least_change_taken_as_resolved": "26%"}, "refractive index": {"bar": "missed, with an error in a change of 4.1% among films, against a bar of 3.5% and 19% for predicting no change", "least_change_taken_as_resolved": "7%"}, "dielectric constant κ": {"bar": "missed, with an error in a change of 37% (45% among films), against a bar of 15% and 90% for predicting no change", "least_change_taken_as_resolved": "57%"}, "Tauc gap": {"bar": "missed, with an error in a change of 23%, against a bar of 9% and 39% for predicting no change", "least_change_taken_as_resolved": "26%"}, "mean bond length": {"bar": "missed, with an error in a change of 2.7% among films, against a bar of 2% and 22% for predicting no change", "least_change_taken_as_resolved": "4%"}, "mean coordination number": {"bar": "missed, with an error in a change of 13% (15% among films), against a bar of 10% and 69% for predicting no change", "least_change_taken_as_resolved": "17%"}}}, "atoms_in_the_cell": {"Al": 11, "Hf": 18, "N": 9, "O": 55, "Zr": 8}, "density_g_per_cm3": 7.183, "youngs_modulus_gpa": 150.744, "mean_coordination": 5.73, "mean_bond_length_angstrom": 2.044, "formation_energy_ev_per_atom": -3.257, "static_dielectric_constant": 18.393, "refractive_index": 2.122, "tauc_gap_ev": 4.479, "bulk_modulus_gpa": 147.766, "shear_modulus_gpa": 56.672, "electronic_dielectric_constant": 4.341, "hse06_gap_between_levels_at_gamma_ev": 4.541, "failures": [], "structure_from_the_learned_potential": {"cubic_cell_side_angstrom": 10.669, "positions_angstrom": {"Al": [[4.257, 10.276, 6.217], [1.985, 4.796, 10.18], [10.155, 1.52, 2.781], [7.424, 1.409, 3.767], [4.363, 2.807, 6.794], [9.487, 8.696, 7.262], [5.187, 2.278, 1.915], [2.022, 9.543, 8.283], [1.387, 9.029, 5.412], [6.98, 9.301, 5.037], [8.289, 3.552, 7.238]], "Hf": [[7.469, 0.762, 0.564], [9.535, 0.654, 5.892], [2.624, 7.019, 3.499], [10.222, 0.039, 9.667], [0.972, 2.786, 7.457], [1.115, 9.767, 2.163], [8.093, 6.33, 6.503], [5.762, 2.723, 9.679], [2.381, 1.162, 0.097], [4.638, 9.844, 3.224], [6.761, 0.513, 7.568], [8.113, 8.855, 1.817], [2.037, 1.506, 4.673], [2.303, 3.974, 2.436], [10.13, 4.119, 4.36], [4.988, 7.06, 5.924], [4.787, 6.684, 1.062], [5.174, 9.469, 9.766]], "N": [[1.04, 2.855, 3.567], [1.718, 3.346, 0.593], [6.685, 2.654, 0.87], [9.126, 5.333, 3.05], [0.926, 1.65, 9.229], [6.21, 0.652, 9.564], [7.44, 0.416, 5.378], [5.092, 8.993, 5.182], [3.435, 5.909, 10.174]], "O": [[1.118, 9.579, 10.655], [6.972, 2.572, 7.879], [5.903, 7.284, 9.998], [3.816, 8.434, 0.222], [4.87, 1.134, 6.899], [8.028, 8.333, 6.044], [0.748, 5.982, 0.166], [8.936, 1.647, 10.06], [1.528, 7.751, 1.846], [5.809, 0.841, 2.771], [1.327, 4.53, 8.557], [2.926, 0.079, 1.849], [0.253, 9.565, 8.198], [1.753, 7.288, 5.407], [8.999, 4.654, 0.048], [5.367, 3.782, 5.814], [0.853, 1.131, 6.195], [2.579, 9.718, 6.611], [4.328, 7.931, 2.625], [3.237, 10.454, 9.301], [6.937, 3.151, 3.432], [8.747, 10.507, 7.716], [2.242, 9.109, 3.841], [8.436, 5.053, 8.131], [4.294, 3.544, 8.431], [8.53, 7.733, 8.536], [0.378, 0.96, 1.177], [0.606, 4.496, 6.05], [9.497, 2.926, 1.87], [3.753, 0.48, 4.601], [8.869, 9.848, 0.203], [6.588, 6.237, 4.97], [6.121, 5.479, 2.054], [4.14, 3.245, 2.985], [2.699, 2.734, 6.254], [0.474, 0.296, 3.715], [1.081, 5.532, 3.257], [10.151, 6.963, 6.828], [6.239, 6.473, 7.471], [6.354, 9.597, 0.839], [6.844, 9.006, 3.323], [9.961, 8.507, 2.553], [4.03, 5.947, 4.531], [10.375, 9.447, 5.75], [6.305, 4.723, 9.802], [3.301, 5.689, 2.036], [8.466, 0.529, 2.481], [4.185, 2.096, 0.364], [8.406, 7.057, 0.903], [3.563, 6.196, 7.142], [5.47, 9.483, 7.751], [8.511, 4.452, 5.699], [1.921, 7.75, 8.482], [9.257, 2.107, 4.352], [9.633, 2.424, 7.153]], "Zr": [[2.047, 7.608, 10.482], [1.303, 6.151, 7.033], [5.633, 4.608, 4.103], [7.82, 4.327, 1.732], [10.293, 6.526, 1.914], [10.29, 3.029, 0.053], [4.763, 5.581, 8.685], [7.818, 6.324, 9.669]]}}, "structure_relaxed_by_dft": {"cubic_cell_side_angstrom": 10.663, "positions_angstrom": {"Al": [[4.249, 10.274, 6.193], [1.991, 4.786, 10.175], [10.16, 1.538, 2.787], [7.433, 1.426, 3.769], [4.359, 2.804, 6.792], [9.493, 8.691, 7.256], [5.169, 2.284, 1.897], [2.021, 9.556, 8.276], [1.379, 9.008, 5.422], [6.979, 9.298, 5.046], [8.291, 3.541, 7.227]], "Hf": [[7.448, 0.76, 0.592], [9.545, 0.651, 5.884], [2.613, 7.024, 3.502], [10.188, 0.032, 9.642], [0.978, 2.776, 7.435], [1.094, 9.763, 2.169], [8.104, 6.326, 6.489], [5.764, 2.714, 9.666], [2.367, 1.151, 0.103], [4.68, 9.839, 3.191], [6.757, 0.507, 7.56], [8.105, 8.836, 1.815], [2.047, 1.483, 4.648], [2.307, 3.979, 2.44], [10.131, 4.124, 4.347], [5.002, 7.062, 5.922], [4.778, 6.692, 1.067], [5.174, 9.454, 9.766]], "N": [[1.036, 2.837, 3.551], [1.719, 3.334, 0.601], [6.677, 2.669, 0.866], [9.111, 5.348, 3.057], [0.904, 1.648, 9.234], [6.213, 0.644, 9.569], [7.434, 0.422, 5.381], [5.095, 8.989, 5.174], [3.434, 5.912, 10.172]], "O": [[1.113, 9.598, 10.646], [6.97, 2.562, 7.871], [5.889, 7.283, 9.983], [3.807, 8.428, 0.227], [4.867, 1.129, 6.889], [8.025, 8.328, 6.049], [0.756, 5.977, 0.158], [8.919, 1.641, 10.072], [1.531, 7.751, 1.842], [5.827, 0.864, 2.748], [1.335, 4.518, 8.552], [2.922, 0.076, 1.863], [0.253, 9.546, 8.189], [1.763, 7.271, 5.413], [9.003, 4.663, 0.047], [5.355, 3.811, 5.833], [0.855, 1.13, 6.182], [2.577, 9.717, 6.601], [4.315, 7.937, 2.623], [3.236, 10.447, 9.296], [6.95, 3.162, 3.435], [8.749, 10.503, 7.718], [2.201, 9.102, 3.846], [8.437, 5.043, 8.117], [4.287, 3.532, 8.43], [8.545, 7.735, 8.534], [0.368, 0.958, 1.196], [0.618, 4.484, 6.048], [9.487, 2.939, 1.877], [3.775, 0.465, 4.575], [8.839, 9.834, 0.208], [6.596, 6.243, 4.968], [6.102, 5.478, 2.074], [4.139, 3.245, 2.987], [2.705, 2.709, 6.233], [0.451, 0.294, 3.727], [1.074, 5.525, 3.266], [10.153, 6.958, 6.82], [6.254, 6.464, 7.473], [6.314, 9.578, 0.875], [6.839, 9.025, 3.329], [9.953, 8.504, 2.543], [4.04, 5.964, 4.522], [10.364, 9.428, 5.747], [6.306, 4.726, 9.8], [3.291, 5.699, 2.03], [8.462, 0.538, 2.489], [4.187, 2.072, 0.357], [8.384, 7.036, 0.907], [3.571, 6.209, 7.147], [5.478, 9.473, 7.749], [8.514, 4.44, 5.691], [1.926, 7.76, 8.47], [9.251, 2.108, 4.353], [9.634, 2.419, 7.152]], "Zr": [[2.036, 7.617, 10.472], [1.314, 6.138, 7.047], [5.642, 4.608, 4.104], [7.799, 4.338, 1.714], [10.287, 6.514, 1.909], [10.281, 3.018, 0.05], [4.762, 5.577, 8.68], [7.811, 6.316, 9.645]]}}, "run_times": ["melt and quench on the learned potential PET-MAD-S 1.6 (with VASP's single points, to correct its pressure), 6 runs (96 to 104 atoms): 4,281 to 10,910 s each on 4 vCPUs (AMD EPYC).", "r²SCAN+rVV10 relaxation in VASP, 6 runs (96 to 104 atoms): 202 to 888 s each on 16 vCPUs (AMD EPYC, Intel Xeon).", "r²SCAN response to a field in VASP, 4 runs (96 to 101 atoms): 774 to 2,127 s each on 16 vCPUs (AMD EPYC).", "r²SCAN+rVV10 force constants in VASP, 4 runs (96 to 101 atoms): 532 to 786 s each on 16 vCPUs (AMD EPYC).", "r²SCAN+rVV10 elastic constants in VASP, 6 runs (96 to 104 atoms): 1,009 to 2,522 s each on 16 vCPUs (AMD EPYC).", "HSE06 levels in VASP, 4 runs (96 to 101 atoms): 246 to 270 s each on 16 vCPUs (AMD EPYC).", "r²SCAN optical spectrum in VASP, 4 runs (96 to 101 atoms): 527 to 759 s each on 16 vCPUs (AMD EPYC, Intel Xeon)."]}